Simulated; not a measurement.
{"formula": "Ti3NiSi3", "space_group": "C2/m", "property": "electric field gradients and quadrupole couplings", "method": {"name": "r²SCAN", "program": "our DFT code", "known_error": "In our tests on 74 crystals, 83 quadrupole couplings of various elements lay typically 10% from the measured ones, and within 25% four times in five, though small ones can be far off."}, "notes": ["The gradients are for atoms at rest. Vzz is the tensor's principal value of largest size. A coupling is the size of eQVzz/h, for the isotope's tabulated quadrupole moment Q (Stone, IAEA, INDC(NDS)-0833, 2021). A site's number counts its element's sites in the structure's order.", "The gradient at Ni is less sure than the known error says. In our repeats of gradients over 0.3 × 10²¹ V/m² that passed our other checks, our DFT code's and VASP's sizes differed by over a quarter at 17 of 48 sites of Ni and 12 of 44 of Ir, against 4% of all others."], "caution": "Some of these results are doubtful; see the notes after them.", "values": {"sites": {"Ti1": {"Vzz_1e21_V_per_m2": -1.64, "asymmetry": 0.65, "Vzz_axis": "at 56° to its shortest bond (to Si)", "isotope": "49Ti", "quadrupole_coupling_size_MHz": 9.82, "highest_NQR_line_MHz": 2.01}, "Ti2": {"Vzz_1e21_V_per_m2": 1.46, "asymmetry": 0.11, "Vzz_axis": "along b", "isotope": "49Ti", "quadrupole_coupling_size_MHz": 8.73, "highest_NQR_line_MHz": 1.87}, "Ti3": {"Vzz_1e21_V_per_m2": -1.73, "asymmetry": 0.9, "Vzz_axis": "at 53° to its shortest bond (to Si)", "isotope": "49Ti", "quadrupole_coupling_size_MHz": 10.3, "highest_NQR_line_MHz": 2.02}, "Ni": {"Vzz_1e21_V_per_m2": 2.5, "asymmetry": 0.09, "isotope": "61Ni", "quadrupole_coupling_size_MHz": 9.79, "highest_NQR_line_MHz": 4.9}, "Si1": {"Vzz_1e21_V_per_m2": 2.55, "asymmetry": 0.74}, "Si2": {"Vzz_1e21_V_per_m2": -1.11, "asymmetry": 0.17}, "Si3": {"Vzz_1e21_V_per_m2": 2.21, "asymmetry": 0.22}}}, "structure": {"cell": {"a": 9.362, "b": 3.668, "c": 12.231, "beta": 109.61}, "sites": [["Ti", "4i", 0.0172, 0, 0.3772], ["Ti", "4i", 0.1039, 0, 0.9198], ["Ti", "4i", 0.2437, 0, 0.2263], ["Ni", "4i", 0.2656, 0, 0.6039], ["Si", "4i", 0.3665, 0, 0.4547], ["Si", "4i", 0.3805, 0, 0.9245], ["Si", "4i", 0.4736, 0, 0.7661]], "relaxed_in": "r²SCAN", "starting_structure": "a calculated one from the Alexandria database"}, "ground_state": {"method": "r²SCAN", "program": "our DFT code", "energy_above_hull_meV_per_atom": 28, "magnetic_order": "none"}, "notes_on_the_results": {"notes": ["At Ni, Si1, Si2 and Si3, a coarser mesh of k-points may change the gradient by up to a quarter, or by 0.04 × 10²¹ V/m² where it is small.", "Where the asymmetry is near 1, Vzz's sign and axis say little."]}, "run_times": {"this_property": ["Our DFT code, r²SCAN single point with electric field gradients, 2 runs (14 atoms): 16 s (432 k-points) and 30 s (972 k-points) on 16 vCPUs (AMD EPYC)."]}}